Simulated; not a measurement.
{"formula": "AuSeO3", "space_group": "P-1", "property": "point defect", "of": {"defect": "S on O's site", "site": ["O", "2i", 0.1781, 0.6284, 0.1081]}, "method": {"name": "r²SCAN+rVV10 supercell at one k-point, searched from several starting structures in PBEsol, corrected for its size, and set against HSE06's band edges", "program": "VASP 6.6.1, with our DFT code for the band edges and the permittivity, and pydefect 0.10.1 for the correction"}, "notes": ["Charges from +2 to −2 were calculated, in a supercell of 60 atoms whose images lie 9.7 Å apart. There, at one mean-value k-point, away from Γ, VASP relaxed 18 defect structures with PBEsol, and then, with r²SCAN+rVV10, the best at each charge that the defect held. A relaxation stops, often at its first step in the second functional, once it is predicted to gain under 4 meV more in the first or 8 meV in the second, and that gain is counted. One that runs out of steps may have up to 50 meV left. The size correction (after Kumagai and Oba) uses a static permittivity of 4.7 to 10.0 by axis. Of three sites it is on the one that is lowest at a charge of 0, by 0.10 and 0.40 eV in PBEsol. Its other charges were started only there, and on another site its levels may differ.", "Each charge's spin was chosen at a k-point that splits degenerate levels, and in PBEsol unless another came close there, so a higher one may be the true one. An electron that might trap itself beside it wasn't sought. Only the nearest neighbours are listed, so longer bonds may be left out.", "The remaining notes are on the crystal's structure and ground state.", "In our tests on compounds of Rh, Ir, Pd, Pt or Au with oxygen or a halogen, the gap in r²SCAN+rVV10 was typically 30 to 50% narrower than HSE06's, which may itself be too wide.", "With spin–orbit coupling a gap in r²SCAN+rVV10 is usually too narrow, so it needn't be nearer the real one than the gap without."], "caution": "Some of these results are doubtful; see the notes after them.", "structure": {"cell": {"a": 4.481, "b": 4.754, "c": 7.35, "alpha": 80.81, "beta": 79.92, "gamma": 87.64}, "sites": [["Au", "1a", 0, 0, 0], ["Au", "1b", 0, 0, 0.5], ["Se", "2i", 0.4573, 0.6063, 0.2477], ["O", "2i", 0.1781, 0.6284, 0.1081], ["O", "2i", 0.265, 0.663, 0.4571], ["O", "2i", 0.3893, 0.0554, 0.8208]], "relaxed_in": "r²SCAN+rVV10", "starting_structure": "a calculated one from the Alexandria database"}, "values": {"stable_charges": null, "transition_levels": null, "formation_energy_with_fermi_level_at_valence_band_top_eV": null, "formation_energy_with_fermi_level_in_mid_gap_eV": null}, "ground_state": {"method": "r²SCAN+rVV10", "program": "our DFT code", "energy_above_hull_meV_per_atom": 33, "magnetic_order": "none"}, "notes_on_the_results": {"notes": ["The band edges are HSE06's, by our DFT code, 2.3 eV apart. Aligned by the mean electrostatic potential, HSE06's valence-band top lies 0.50 eV below r²SCAN+rVV10's, and its conduction-band bottom 0.45 eV above r²SCAN+rVV10's, whose gap is 1.33 eV with the supercell's settings. These values leave out spin–orbit coupling, which narrows the ground state's gap by 0.14 eV. Unless it is said below, a deep level stays put while those edges move, so its depth changes by that edge's shift.", "The defect's levels aren't settled, since at a charge of +2 the whole cell rearranged. Started from the same rearrangement, the perfect supercell gains nothing that matters in PBEsol, so the rearrangement is the defect's own, and reaches too far for this cell.", "The study goes on without counting those runs of the defect, so none of the numbers below is settled. That leaves no calculated state at a charge of +2, though one there may be stable. It may lie far lower, so any formation energy below may be far too high, and any charge beyond those that were calculated is a guess. As the Fermi level rises through the gap, the defect's charge goes from 0 to −1, then −2. (0/−1) lies 1.79 eV above the valence-band top and 0.49 eV below the conduction-band bottom. (−1/−2) lies 2.09 eV above the valence-band top and 0.19 eV below the conduction-band bottom.", "At a charge of 0, it has 1 Se at 2.22 Å and 1 Au at 2.29 Å, where O had 1 Se at 1.74 Å and 1 Au at 2.01 Å, and lies 0.4 Å off the site. At a charge of −1, with one unpaired electron and 53% of the atoms' spin on one Au, it has 1 Se at 2.23 Å and 1 Au at 2.30 Å, where O had 1 Se at 1.74 Å and 1 Au at 2.01 Å, and lies 0.4 Å off the site. At a charge of −2, with two unpaired electrons and 53% of the atoms' spin on two Au, it has 1 Se at 2.24 Å and 1 Au at 2.29 Å, where O had 1 Se at 1.74 Å and 1 Au at 2.01 Å, and lies 0.4 Å off the site.", "Formation energy, not settled: 5.62 eV with the Fermi level in mid-gap (5.62 eV at the valence-band top and 4.94 eV at the conduction-band bottom), with chemical potentials, counted from the elements at 0 K, of −4.50 eV for S and −0.29 eV for O, in equilibrium with elemental Au, solid Au₂O₃ from the Materials Project and solid AuSO₄ from the Materials Project. By these energies the crystal can't form from O₂ at 1000 K and 1 bar (−1.10 eV for O), so, of the growths that its competing phases allow, the one that needs the least of that gas is taken, whether or not it is the best. These energies put the crystal 33 meV per atom above its competing phases of other formulas, so it is taken as level with them, which narrows the chemical potentials' range or fixes them.", "At a charge of −1 the defect can capture a hole from the valence-band top, which frees 1.79 eV. Its luminescence isn't settled, since its levels aren't, so these numbers are only for information. The atoms then move, by 3.2 amu^½ Å in mass-weighted distance, and give 0.59 eV to phonons, so the emission peaks at 1.20 eV. Of that relaxation, 0.08 eV is the correction for the cell's size, mostly for the ions' polarisation beyond it. The motion and its forces are only those within the cell. By the forces that set off that motion, the phonons' mean energy is 59 meV, and so the Huang–Rhys factor is 10. That makes the band 0.44 eV wide at half its height in the cold, and 0.49 eV at 300 K. The two states' parabolas cross 0.61 eV up, which is the classical barrier to capture without light. Any error in HSE06's gap passes into these energies.", "At a charge of +2 at least one starting structure didn't settle, or rearranged the whole cell, and is left out. That near the conduction-band bottom, and at so high a charge, (−1/−2) may not lie in the gap at all, given the error of the correction for the cell's size.", "These further numbers aren't settled. A state at a charge of +2 isn't counted, since the whole cell rearranged. If it is counted, then by r²SCAN+rVV10's own states, at +2, 0, −1 and −2, (+2/0) lies 0.00 eV above the valence-band top.", "The remaining notes are on the crystal's structure and ground state.", "The crystal's relaxation moved far from the starting structure.", "Learned potentials relaxed some other structures of this formula and put them higher, and DFT didn't calculate them, so one may still be lower."], "on_the_method": {"known_error": "This sort of defect wasn't checked systematically, but donors' levels deeper than 0.1 eV were 0.4 eV from measured ones on average, and anion vacancies' 0.6 eV; formation energies were 0.5 eV off for Schottky and Frenkel pairs, nearly all in halides, and a like calculation of neutral oxygen vacancies was 0.8 eV off."}}, "run_times": {"this_property": ["Our DFT code, r²SCAN single point (10 atoms, 72 k-points): 12 s on 4 vCPUs (AMD EPYC).", "Our DFT code, r²SCAN single point (10 atoms, 280 k-points): 10 s on 16 vCPUs (AMD EPYC).", "Our DFT code, r²SCAN single point with band energies (10 atoms, 72 k-points, bands at 239 k-points): 7 s on 16 vCPUs (AMD EPYC).", "Our DFT code, r²SCAN single point with band energies (10 atoms, 72 k-points, bands at 67 k-points): 24 s on 4 vCPUs (AMD EPYC).", "Our DFT code, HSE06 single point with band energies (10 atoms, 108 k-points, bands at 6 k-points): 2.3 min on 16 vCPUs (AMD EPYC).", "Our DFT code, r²SCAN single point with band energies (10 atoms, 126 k-points, bands at 4 k-points): 14 s on 4 vCPUs (AMD EPYC).", "Our DFT code, r²SCAN DFPT Γ-point phonons, permittivity and Born charges with their ground state (10 atoms, 168 k-points, further k-points of its own for the field's response): 67 s on 16 vCPUs (AMD EPYC).", "pydefect, finite-size charge corrections, 17 runs: 2 to 3 s each on 4 vCPUs, summing to 40 s.", "Its runs, timed or not, include those on the perfect crystal, and any on an element, but not those behind its hull of competing phases."]}}